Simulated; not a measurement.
{"formula": "HfNiRhIn", "space_group": "F-43m", "property": "magnetic moments under pressure", "method": {"name": "r²SCAN, from cells of slightly less and more volume with the shape and atoms relaxed, at 0 K", "program": "dft", "known_error": "In our tests of r²SCAN on three strongly magnetic metals, the net moment's fall with pressure was within 12% of the measured one in two of them, but three times too small in YFe₂, and in 29 crystals whose d ln m/d ln V was 1 or more, another meta-GGA found no magnetic order in half, and typically differed by a factor of two in the rest."}, "notes": ["The values leave out spin–orbit coupling."], "caution": "The crystal's structure or ground state is in some doubt; see the notes after the results.", "structure": {"cell": {"a": 6.357}, "sites": [["Hf", "4a", 0, 0, 0], ["Ni", "4c", 0.25, 0.25, 0.25], ["Rh", "4d", 0.75, 0.75, 0.75], ["In", "4b", 0.5, 0.5, 0.5]], "relaxed_in": "r²SCAN", "starting_structure": "a calculated one from the Open Quantum Materials Database"}, "values": {"log_moment_slope_with_log_volume": 4.45, "hydrostatic_bulk_modulus_GPa": 172}, "ground_state": {"method": "r²SCAN", "program": "dft", "energy_above_hull_meV_per_atom": 51, "magnetic_order": "antiferromagnetic"}, "notes_on_the_results": {"notes": ["With 2% less and more volume (steps of 0.02 in ln V), and the shape and atoms relaxed, in the same magnetic order, the pressure changes by +3.61 and −3.29 GPa, which is a bulk modulus of 172 GPa.", "The integral of the spin density's size, which is 0.15 μB per atom, changes by −9.38% when squeezed and by +8.41% when stretched, so d ln m/d ln V is 4.45.", "The remaining notes are on the crystal's structure and ground state.", "Only some starts reach its moments, and DFT often gives such a metal moments that the real one lacks, so this one's may not be real."]}, "run_times": {"this_property": ["r²SCAN relaxation in a fixed cell, 5 runs (8 atoms, 864 k-points, spin-polarised): from 21 s (1 step) to 82 s (4 steps) on 16 vCPUs (Intel Xeon), summing to 3.5 min."]}}